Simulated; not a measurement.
{"formula": "LiTlSiF6", "space_group": "P312", "property": "band gap", "method": {"name": "HSE06, without phonons or spin–orbit coupling, but for the values that name the coupling", "program": "dft", "known_error": "In our tests on ten halides of Tl or Pb, HSE06 without spin–orbit coupling missed the measured gap by 0.3 eV on average, either way."}, "notes": ["HSE06's band edges were sought on its k-mesh, at points where the ground state's bands lie at or near their edges, and where its own levels pointed to a narrower gap. So a place that symmetry doesn't fix is usually taken from those bands, and is only rough.", "The change that spin–orbit coupling makes to the gap is from HSE06 made self-consistent with it.", "In our tests on five halides of Tl or Pb, HSE06's gap with the coupling was 0.4 to 1.0 eV narrower than the measured one.", "Coordinates of k are in the reciprocal axes of the conventional cell."], "values": {"band_gap_eV": 6.32, "gap_type": "indirect", "valence_top_at": "near k = (0.33, 0.33, 0.17)", "conduction_bottom_at": "M", "least_direct_gap_eV": 6.53, "least_direct_gap_at": "M", "band_gap_with_spin_orbit_eV": 6.07, "least_direct_gap_with_spin_orbit_eV": 6.28}, "structure": {"cell": {"a": 5.007, "c": 6.041}, "sites": [["Li", "1a", 0, 0, 0], ["Tl", "1d", "1/3", "2/3", 0.5], ["Si", "1e", "2/3", "1/3", 0], ["F", "6l", 0.3805, 0.0649, 0.8387]], "relaxed_in": "r²SCAN", "starting_structure": "a calculated one from the Alexandria database"}, "ground_state": {"method": "r²SCAN", "program": "dft", "energy_above_hull_meV_per_atom": 19, "band_gap_eV": 5.56, "band_gap_with_spin_orbit_eV": 5.29, "magnetic_order": "none"}, "run_times": {"this_property": ["HSE06 single point with band energies, 2 runs (9 atoms, 48 k-points): 10 s (bands at 2 k-points) and 17 s (bands at 3 k-points) on 16 vCPUs (Intel Xeon).", "HSE06+SOC single point with band energies (9 atoms, 48 k-points, bands at 2 k-points): 73 s on 16 vCPUs (AMD EPYC).", "Together these used 27 vCPU-minutes."]}}